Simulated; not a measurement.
{"formula": "NiSeO2", "space_group": "P1", "property": "relaxed structure and formation energy", "method": {"name": "r²SCAN+U (U = 2.4 eV on Ni)", "program": "dft", "known_error": "On oxides and halides with a U in our tests, it missed measured formation enthalpies by 0.03 eV per atom and volumes by 1% on average. Its competing phases and elements may have used any of our builds. Put on one zero, their energies agreed within 0.13 meV per atom in nine of ten, but about one magnetic run in fifty ended in another state."}, "notes": ["DFT took every step of the relaxation. No distortion of lower symmetry was looked for, except any that an order of spins or orbitals brings, so the crystal may be unstable against one.", "The hull is built from a list of measured and predicted phases of these elements, in the same method. Most of those were relaxed by a learned potential and then loosely by DFT, which in a few left the potential's cell as it was.", "The energies of the metals with a U, and of O₂, F₂ and Cl₂, each have a shift that is fitted to measured formation enthalpies.", "A label such as Ni1 counts that element's sites, in the structure's order.", "The formation energy is relative to Ni's fitted energy, trigonal Se and O₂'s fitted energy.", "Our list of phases has no other structure of this formula, so none was compared.", "Its gap is called direct or indirect in the zone of the magnetic cell, which is twice as large as the crystal's primitive cell and folds its bands.", "In our tests on oxides of divalent Mn or Ni, the gap in r²SCAN with a U was mostly too narrow, by up to 1.8 eV.", "r²SCAN+U can choose the wrong magnetic order, or give one to a crystal that really has none."], "caution": "Some of these results are doubtful; see the notes after them.", "values": {"formation_energy_eV_per_atom": -0.723, "energy_above_hull_meV_per_atom": 266, "band_gap_eV": 1.45, "gap_is_direct": false, "least_direct_gap_eV": 1.65, "density_g_per_cm3": 4.78, "volume_Å3_per_atom": 14.75, "magnetic_order": "antiferromagnetic", "kind_of_order_is_decided_in_this_method": true, "net_moment_μB_per_formula_unit": 0.0, "dimensions_of_bonding": 3, "is_polar": true, "nearest_neighbours_Å": {"Se–O": 1.67, "Ni–O": 1.94}, "neighbours": {"Ni1": "3 O (1 at 1.98, 1 at 2.07 and 1 at 2.14 Å) and 2 Se at 2.43 Å [1 more Se at 2.91 Å]", "Ni2": "4 O (2 at 1.94, 1 at 2.02 and 1 at 2.03 Å) [NiO₄, with angles of 91 to 158°]", "Se1": "1 O at 1.82 Å and 2 Ni at 2.43 Å", "Se2": "3 O (1 at 1.67, 1 at 1.74 and 1 at 1.76 Å) [SeO₃ trigonal pyramid]", "O1, O3 and O4": "1 Se at 1.74 to 1.82 Å and 2 Ni at 1.94 to 2.14 Å", "O2": "1 Se at 1.67 Å and 1 Ni at 1.98 Å (Se–O–Ni 117°)"}, "shortest_distances_of_other_pairs_Å": {"Ni–Ni": 3.55}, "lowest_mixture_of_other_formulas": [{"formula": "NiSeO3", "space_group": "C2/c", "share_of_atoms": 0.625, "formation_energy_eV_per_atom": -1.089, "structure_is_from": "the Materials Project"}, {"formula": "NiO", "space_group": "Fm-3m", "share_of_atoms": 0.25, "formation_energy_eV_per_atom": -1.234, "structure_is_from": "the Materials Project"}, {"formula": "Se", "share_of_atoms": 0.125}], "energy_above_that_mixture_meV_per_atom": 266, "lower_form_from_a_second_start": {"space_group": "P1", "cell": {"a": 4.626, "b": 5.483, "c": 5.881, "alpha": 85.33, "beta": 61.25, "gamma": 106.72}, "sites": [["Ni", "1a", 0, 0, 0], ["Ni", "1a", 0.5007, 0.4189, 0.262], ["Se", "1a", 0.3732, 0.9788, 0.2062], ["Se", "1a", 1.3335, 0.5752, 0.805], ["O", "1a", 0.2947, 0.3094, 0.6645], ["O", "1a", -0.043, 0.6427, 0.8886], ["O", "1a", 0.5428, 0.7702, 0.3297], ["O", "1a", 1.1631, 0.364, 0.1174]]}}, "structure": {"cell": {"a": 3.551, "b": 5.458, "c": 7.013, "alpha": 82.56, "beta": 62.29, "gamma": 94.15}, "sites": [["Ni", "1a", 0, 0, 0], ["Ni", "1a", 0.5244, 0.3793, 0.4029], ["Se", "1a", 0.2404, 0.8917, 0.2679], ["Se", "1a", 0.8688, 0.4967, 0.859], ["O", "1a", 0.1924, 0.2857, 0.7199], ["O", "1a", 0.2106, 0.7567, 0.8008], ["O", "1a", 0.0571, 0.5617, 0.3913], ["O", "1a", 0.8372, 0.3341, 0.1015]], "relaxed_in": "r²SCAN+U (U = 2.4 eV on Ni)", "before_relaxation": {"source": "a calculated one from the Alexandria database", "space_group": "P1", "cell": {"a": 4.204, "b": 5.513, "c": 6.227, "alpha": 80.12, "beta": 70.53, "gamma": 83.56}, "sites": [["Ni", "1a", 0, 0, 0], ["Ni", "1a", 0.3896, 0.3133, 0.3791], ["Se", "1a", 0.3833, 0.9242, 0.2403], ["Se", "1a", 0.9105, 0.5237, 0.8118], ["O", "1a", 0.1648, 0.2573, 0.7099], ["O", "1a", 0.1785, 0.6852, 0.8782], ["O", "1a", 0.2176, 0.6416, 0.413], ["O", "1a", 0.751, 0.3252, 0.0856]]}}, "notes_on_the_results": {"notes": ["The crystal's relaxation moved far from the starting structure.", "Through its 3 O, Ni1 shares an edge with 1 Se, and corners with 2 Ni (Ni–O–Ni 126 to 146°) and 1 Se. Through its 4 O, Ni2 shares corners with 4 Ni (Ni–O–Ni 122 to 146°) and 4 Se. Through its 1 O, Se1 shares corners with 2 Ni. Through its 3 O, Se2 shares an edge with 1 Ni, and corners with 3 Ni.", "Started from a learned potential's guess instead, DFT relaxes the crystal into another form, with space group P1 and 15.11 Å³ per atom, which is 7 meV per atom lower, and which the energy above the hull doesn't count. That form is antiferromagnetic, with moments of up to 1.61 μB within atomic spheres.", "Neighbours in that form: Ni1 has 4 O at 1.99 to 2.21 Å and 2 Se at 2.51 and 2.56 Å [1 more Se at 2.92 Å]. Ni2 has 4 O at 1.97 to 2.10 Å and 1 Se at 2.40 Å [3 more Se at 3.16 to 3.25 Å]. Se1 has 1 O at 1.84 Å and 3 Ni (1 at 2.40, 1 at 2.51 and 1 at 2.56 Å). Se2 has 3 O (1 at 1.73, 1 at 1.74 and 1 at 1.75 Å) [SeO₃ trigonal pyramid]. O1, O2, O3 and O4 have 1 Se at 1.73 to 1.84 Å and 2 Ni at 1.97 to 2.21 Å. The shortest Ni–Ni distance is 3.07 Å.", "The other values and the later notes are of the crystal, and not of that form.", "Occupations of the d shells' natural orbitals, out of 1 for each spin, with U = 2.4 eV on Ni: Ni1, majority 1.00, 0.99 × 3, 0.98 and minority 0.99 × 2, 0.98, 0.29, 0.18; Ni2, majority 1.00 × 2, 0.99 × 2, 0.98 and minority 1.00, 0.99 × 2, 0.17, 0.11.", "The electrons with a U may settle in several states, and this is the lowest that a search found in this cell."]}, "run_times": {"relaxation_and_ground_state": ["The learned potential PET-OMat, first guess at the structure, which DFT may not use (8 atoms): 14 s on 4 vCPUs (AMD EPYC).", "r²SCAN+U single point, 28 runs: from 10 s (8 atoms, 80 k-points, light settings) to 63 s (8 atoms, 72 k-points, spin-polarised) on 4 vCPUs (AMD EPYC), summing to 11 min.", "r²SCAN+U single point, 42 runs (spin-polarised): from 7 s (16 atoms, 40 k-points, light settings) to 34 s (16 atoms, 180 k-points) on 16 vCPUs (AMD EPYC), summing to 12 min.", "r²SCAN+U search for the lowest filling of the orbitals, 4 runs (spin-polarised, light settings): from 28 s (16 atoms, 18 k-points) to 4.2 min (8 atoms, 24 k-points) on 4 vCPUs (AMD EPYC), summing to 5.9 min.", "r²SCAN+U relaxation, 6 runs (spin-polarised): from 13 s (8 atoms, 90 k-points, 2 steps) to 41 s (8 atoms, 48 k-points, 24 steps) on 16 vCPUs (AMD EPYC), summing to 2.7 min.", "r²SCAN+U single point with band energies, 2 runs (16 atoms, 180 k-points, spin-polarised): 33 s (bands at 31 k-points) and 54 s (bands at 155 k-points) on 16 vCPUs (AMD EPYC).", "Together these used 5.3 vCPU-hours."]}}